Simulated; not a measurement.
{"formula": "CsK3Mg2Sn2", "space_group": "Pm", "property": "refractive index and optical absorption", "method": {"name": "r²SCAN by independent particles, moved to HSE06's gap, without excitons, local fields, phonons or spin–orbit coupling", "program": "dft", "known_error": "In our tests on 54 crystals with direct gaps over 1.2 eV, it missed the refractive index measured below the gap by 3% on average, while Abbe numbers were about a quarter too high, and absorption near the edge was often only half the measured."}, "caution": "Some of these results are doubtful; see the notes after them.", "structure": {"cell": {"a": 7.044, "b": 6.577, "c": 7.396, "beta": 103.95}, "sites": [["Cs", "1a", 0, 0, 0], ["K", "1a", 0.3484, 0, 0.6696], ["K", "1b", 0.086, 0.5, 0.3888], ["K", "1b", 0.7385, 0.5, 0.7181], ["Mg", "2c", 0.5481, 0.2507, 0.1969], ["Sn", "1a", 0.785, 0, 0.4605], ["Sn", "1b", 0.3062, 0.5, 0.9352]], "relaxed_in": "r²SCAN", "starting_structure": "a calculated one from the Open Quantum Materials Database"}, "values": {"refractive_index_at_long_wavelengths": 3.3, "electronic_permittivity": 10.9, "refractive_index_at_589_nm": 3.58, "refractive_index_at_589_nm_by_polarisation": {"at 35° from a": 2.55, "at 49° from c": 4.14, "along b": 3.85}, "birefringence_at_long_wavelengths": 0.685, "birefringence_at_589_nm": 1.588, "abbe_number": null, "onset_of_direct_absorption_at_1_per_μm_eV": 0.82, "onset_above_band_gap_eV": 0.36, "onset_of_direct_absorption_at_10_per_μm_eV": 1.47, "direct_absorption_at_589_nm_per_μm": 57, "efficiency_of_an_ideal_solar_cell_0.5_μm_thick_by_direct_absorption_percent": 10.1}, "ground_state": {"method": "r²SCAN", "program": "dft", "energy_above_hull_meV_per_atom": 12, "magnetic_order": "none"}, "notes_on_the_results": {"notes": ["Every transition is moved up by 0.12 eV, which makes the least direct gap 0.76 eV, as in HSE06. The band gap in HSE06 is 0.46 eV, and without phonons nothing is absorbed between the two.", "The transition across r²SCAN's least direct gap, at Γ, is weak: its Kane energy 2|p|²/m is 0.97 eV, as a mean over polarisations. That is summed over the 2 transitions within about 0.03 eV of the lowest. The first transition at that point whose mean Kane energy is 1 eV or more lies 0.25 eV higher.", "Some polarisation reaches 1 per μm at 0.80 eV, and at 0.92 eV all of them do, a spread of 0.12 eV. The first polarisation lies along b and the last at 47° from a, 90° apart.", "Up to 8 eV, the mean ε₂, smoothed by 0.1 eV, has peaks of 20 at 2.0 eV and 6.9 at 3.9 eV.", "Light of 589 nm lies above the direct gap, so the index there is the real part of a complex one, which we haven't tested and which can change fast with the wavelength. The mean index doesn't rise from 656 nm to 486, where it is 4.20 and 1.86, so it has no Abbe number.", "Sunlight (AM1.5G) offers 66.8 mA/cm² above the band gap of 0.46 eV, of which a film 500 nm thick on a mirror, with no reflection at its front, absorbs 54.0 by direct transitions. With only the radiative loss of a perfect absorber with that gap, a film's efficiency would be 10.1%.", "Spin–orbit coupling, which is left out, narrows the least direct gap by 0.05 eV, and may move the onsets by as much.", "The onsets share the error of HSE06's gap. In our tests on 27 semiconductors to which it gave under 1 eV, HSE06 missed the measured gap by 0.2 eV on average.", "The remaining notes are on the crystal's structure and ground state.", "In r²SCAN, a gap as narrow as this crystal's is often half the real one, or less."]}, "run_times": {"this_property": ["HSE06 single point with band energies (8 atoms, 40 k-points, bands at 5 k-points): 34 s on 16 vCPUs (Intel Xeon).", "r²SCAN single point with independent-particle optics (8 atoms, 96 k-points, 98 bands, k·p interpolation between the k-points): 2.1 min on 4 vCPUs (Intel Xeon).", "r²SCAN single point with independent-particle optics (8 atoms, 96 k-points, 1 k-point for the optics, 15 empty bands): 49 s on 4 vCPUs (Intel Xeon).", "Together these used 21 vCPU-minutes."]}}